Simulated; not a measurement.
{"formula": "CsPbF3", "space_group": "Pm-3m", "property": "phonon spectrum", "method": {"name": "harmonic phonons by finite displacements in r²SCAN", "program": "Our DFT code for the forces and phonopy 4.13 for the interpolation, with our own scripts for the force constants and sums", "known_error": "In our tests of r²SCAN, 11 of 136 crystals with a measured structure had an imaginary mode, and in 7 crystals whose lowest mode was at 20i to 73i cm⁻¹, VASP's lay within 9 cm⁻¹ of it."}, "notes": ["The force constants are from frozen waves at 14 distinct wavevectors, on a superlattice that is at least 27 Å across.", "The LO–TO splitting is from Born charges and ε∞ found by perturbation theory in our DFT code with r²SCAN.", "The optical frequencies at Γ are without the shift of the longitudinal modes.", "The zone's boundary is listed only where a wave doubles the cell.", "The dispersion's lines are in the reciprocal axes of the conventional cell, and run from Γ up to the wave that doubles the primitive cell. A point with * is interpolated, which is least sure for the lowest branches, and can make a real mode imaginary. At ζ = 0 the longitudinal modes have their shift for that direction.", "A negative frequency is an imaginary one.", "The vibrations are calculated without spin–orbit coupling, which can shift them with such heavy atoms.", "The remaining notes are on the crystal's structure and ground state.", "A real form can lie above another if it is made at high pressure or temperature. DFT can also misrank two forms, as r²SCAN puts rutile above anatase, and hcp Co above bcc.", "Without spin–orbit coupling, the gap in r²SCAN of a halide of Tl or Pb is typically about 10% too narrow.", "With spin–orbit coupling a gap in r²SCAN is usually too narrow, so it needn't be nearer the real one than the gap without."], "caution": "Some of these results are doubtful; see the notes after them.", "structure": {"cell": {"a": 4.832}, "sites": [["Cs", "1a", 0, 0, 0], ["Pb", "1b", 0.5, 0.5, 0.5], ["F", "3c", 0, 0.5, 0.5]], "relaxed_in": "r²SCAN", "starting_structure": "a measured one from the Crystallography Open Database"}, "values": {"has_imaginary_modes": true, "most_imaginary_frequency_cm-1": -68, "most_imaginary_at": "Γ", "highest_frequency_cm-1": 431, "optical_frequencies_at_gamma_cm-1": [-68, -68, -68, 32, 32, 32, 49, 49, 49, 160, 160, 160], "highest_longitudinal_frequency_at_gamma_cm-1": 350, "frequencies_at_zone_boundary_cm-1": {"R": [-62, -62, -62, 32, 32, 32, 115, 115, 115, 129, 129, 129, 329, 329, 431], "M": [-58, -25, -25, 21, 34, 50, 50, 74, 74, 128, 128, 149, 158, 329, 416], "X": [-33, -33, 29, 29, 30, 30, 57, 59, 61, 70, 70, 155, 155, 159, 391]}, "dispersion_cm-1": {"(ζ, 0, 0)": {"ζ = 0": [-68, -68, -68, 0, 0, 0, 32, 32, 32, 49, 49, 59, 160, 160, 350], "ζ = 1/8*": [-64, -64, -36, 11, 11, 37, 37, 37, 37, 48, 48, 72, 161, 161, 359], "ζ = 1/4": [-52, -52, 19, 19, 32, 43, 43, 47, 52, 52, 56, 119, 158, 158, 371], "ζ = 3/8*": [-40, -40, 25, 25, 37, 37, 51, 54, 61, 64, 64, 150, 155, 155, 383], "ζ = 1/2": [-33, -33, 29, 29, 30, 30, 57, 59, 61, 70, 70, 155, 155, 159, 391]}, "(ζ, ζ, 0)": {"ζ = 0": [-68, -68, -68, 0, 0, 0, 32, 32, 32, 49, 49, 59, 160, 160, 350], "ζ = 1/8*": [-58, -53, 8, 17, 22, 31, 41, 42, 47, 52, 69, 76, 162, 193, 358], "ζ = 1/4": [-50, -29, 5, 34, 35, 39, 42, 50, 57, 87, 100, 133, 156, 265, 381], "ζ = 3/8*": [-55, -21, 14, 19, 34, 47, 51, 64, 69, 115, 120, 151, 155, 313, 405], "ζ = 1/2": [-58, -25, -25, 21, 34, 50, 50, 74, 74, 128, 128, 149, 158, 329, 416]}, "(ζ, ζ, ζ)": {"ζ = 0": [-68, -68, -68, 0, 0, 0, 32, 32, 32, 49, 49, 59, 160, 160, 350], "ζ = 1/8": [-50, -50, 19, 24, 24, 39, 44, 54, 54, 70, 70, 83, 196, 196, 360], "ζ = 1/4": [-46, -46, -37, 29, 29, 38, 79, 85, 85, 103, 103, 136, 265, 265, 391], "ζ = 3/8": [-56, -56, -56, 31, 31, 33, 104, 106, 106, 123, 123, 138, 313, 313, 421], "ζ = 1/2": [-62, -62, -62, 32, 32, 32, 115, 115, 115, 129, 129, 129, 329, 329, 431]}}, "density_of_states": {"bin_width_cm-1": 25, "percent_of_modes": [4, 24, 10, 10, 9, 4, 6, 1, 2, 2, 1, 2, 2, 1, 1, 3, 3, 0], "percent_imaginary": 17.3}, "mean_frequency_cm-1": null, "zero_point_energy_meV_per_atom": null, "vibrational_entropy_J_per_K_mol_atoms": null, "isochoric_heat_capacity_J_per_K_mol_atoms": null}, "ground_state": {"method": "r²SCAN", "program": "our DFT code", "energy_above_hull_meV_per_atom": 13, "magnetic_order": "none"}, "notes_on_the_results": {"notes": ["There are imaginary modes at 14 of the 14 wavevectors that were calculated. The lowest calculated mode is 68i cm⁻¹ at Γ. It has 94% of its kinetic energy on F. F moves furthest. So the crystal would distort at 0 K, unless zero-point motion prevents it. Heat can make such a structure stable, which harmonic phonons can't show.", "The sums over the modes don't count as values, since they need every mode to be real. With every imaginary mode, which is 17.3% of all, taken as a real one of the same size, the sums over the zone give a mean frequency of 109 cm⁻¹, a zero-point energy of 20.2 meV per atom, and at 298 K an entropy of 51.3 and a heat capacity of 24.0 J/(K·mol of atoms). The lowest gap in the spectrum runs from 330 to 350 cm⁻¹.", "The remaining notes are on the crystal's structure and ground state.", "The crystal lies 13 meV per atom above another structure of this formula, one built by analogy with a form of CsSnF₃, in space group Pnma."]}, "run_times": {"this_property": ["Our DFT code, r²SCAN single point, 25 runs: from 6 s (5 atoms, 128 k-points) to 42 s (20 atoms, 32 k-points) on 4 vCPUs (AMD EPYC), summing to 11 min.", "Our DFT code, r²SCAN single point, 14 runs (40 atoms, 16 k-points): 10 to 23 s each on 16 vCPUs (AMD EPYC), summing to 3.7 min.", "Our DFT code, r²SCAN DFPT permittivity and Born charges with their ground state (5 atoms, 5×5×5 k-mesh, further k-points of its own for the field's response): 23 s on 4 vCPUs (AMD EPYC).", "phonopy, phonon spectrum and thermal properties from given force constants (5 atoms): 2 s on 4 vCPUs (AMD EPYC).", "phonopy, phonon density of states from given force constants (5 atoms): 4 s on 4 vCPUs (AMD EPYC).", "phonopy, phonon dispersion from given force constants (5 atoms): 2 s on 4 vCPUs (AMD EPYC).", "Together these used 1.8 vCPU-hours."]}}